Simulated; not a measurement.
{"formula": "Pt9AgZn2", "space_group": "P4/mmm", "property": "Bader charges", "method": {"name": "r²SCAN, with Bader's analysis of the density", "program": "our DFT code", "known_error": "In our tests on over 100 crystals, our DFT code's and VASP's mean charges of an element differed by 0.01 e in the median, and by about 0.3 e at most, in perchlorates, where our DFT code's match a calculation with all the electrons."}, "notes": ["Sites are numbered by element in the order of the structure's list, and are given only where an element's atoms differ by 0.05 e or more.", "A Bader charge is not an oxidation state: in a salt it's usually smaller, and in an alloy it also counts how the atoms share the space.", "Our own script averages the atoms' charges, and gives any maximum of the density on a bond between two like atoms of a non-metal or metalloid to those atoms.", "Electrons between the atoms, as in an electride, count as an atom's unless the density has a maximum there.", "The values leave out spin–orbit coupling."], "values": {"mean_charges_e": {"Pt": -0.22, "Ag": 0.35, "Zn": 0.83}, "charges_of_unlike_sites_e": {"Pt1": -0.16, "Pt2": -0.27, "Pt3": -0.24, "Pt4": -0.2}, "mean_basin_volumes_Å3": {"Pt": 16.5, "Ag": 13.3, "Zn": 9.7}}, "structure": {"cell": {"a": 3.93, "c": 11.705}, "sites": [["Pt", "1a", 0, 0, 0], ["Pt", "2e", 0, 0.5, 0.5], ["Pt", "2g", 0, 0, 0.3365], ["Pt", "4i", 0, 0.5, 0.1732], ["Ag", "1c", 0.5, 0.5, 0], ["Zn", "2h", 0.5, 0.5, 0.3355]], "relaxed_in": "r²SCAN", "starting_structure": "a calculated one from the Alexandria database"}, "ground_state": {"method": "r²SCAN", "program": "our DFT code", "energy_above_hull_meV_per_atom": 23, "magnetic_order": "none"}, "run_times": {"this_property": ["Our DFT code, r²SCAN single point with Bader charges (12 atoms, 486 k-points): 53 s on 4 vCPUs (Intel Xeon)."]}}